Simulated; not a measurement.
{"formula": "Ca3HfZr2N6", "space_group": "C2/m", "property": "orbital make-up of the electronic states", "method": {"name": "r²SCAN, with Löwdin's projections of the states", "program": "our DFT code", "known_error": "In our tests on 61 crystals, our DFT code and VASP agreed within 0.05 eV on a centre and 1 point on a share nine times in ten, but another choice of orbitals often changes a share by 10 to 60% of itself, and typically moves a centre by 0.1 eV, or by 0.3 for an early metal's d and 0.7 for a metal's p."}, "notes": ["Our DFT code projects the states on free atoms' orbitals, made orthogonal by Löwdin's method, and our own script averages over energy, so counts and shares are approximate.", "A shell's centre is the mean energy of the middle 80% of its filled states, over all its element's atoms, and its marks are the means around their 10% and 90% points. Its count includes its share of the bonds, so a formally empty shell has one too.", "What a shell has below the lowest energy that is counted, as in the 2s bands of N, O and F, is left out, so its count can be short.", "Energies are from the valence-band top, and states are counted down to −12 eV. A shell may have gaps between its marks, so its centre is a mean and needn't be a level. Weight in a distant band can pull a mark far out, and the centre too.", "The shares of the highest filled and the lowest empty state are means over any states that are degenerate with them. Those within 0.3 eV can differ, since a flatter band nearby can outweigh that state.", "The rest of the states lies in shells that aren't named, such as most elements' outer s, or in no orbital, as between the atoms. Most metals' empty p shells aren't projected on, so their neighbours' counts and shares take in part of that weight.", "The empty d shell of Ca is projected on for the shares, and not for the counts.", "The d shell of Ca is wide enough to take in part of the neighbours' states, so its weight in the filled states can be too high.", "These states are calculated without spin–orbit coupling, which would split Hf 5d."], "values": {"filled_shells": {"Hf 5d": {"electrons_per_atom": 2.0, "centre_eV": -2.84, "lower_mark_eV": -4.0, "upper_mark_eV": -1.7}, "Zr 4d": {"electrons_per_atom": 2.1, "centre_eV": -2.83, "lower_mark_eV": -4.0, "upper_mark_eV": -1.6}, "N 2p": {"electrons_per_atom": 4.4, "centre_eV": -2.19, "lower_mark_eV": -3.7, "upper_mark_eV": -0.9}}, "shares_within_0.3_eV_of_the_valence_band_top_percent": {"N 2p": 92, "Ca 3d": 2, "Zr 4d": 2, "Hf 5d": 1, "the rest": 3}, "shares_within_0.3_eV_of_the_conduction_band_bottom_percent": {"Ca 3d": 38, "Zr 4d": 36, "Hf 5d": 13, "N 2p": 10, "the rest": 2}, "shares_of_the_highest_filled_state_percent": {"N 2p": 97, "the rest": 3}, "shares_of_the_lowest_empty_state_percent": {"Ca 3d": 41, "Zr 4d": 38, "Hf 5d": 14, "N 2p": 6, "the rest": 2}}, "structure": {"cell": {"a": 14.691, "b": 3.3, "c": 6.767, "beta": 105.31}, "sites": [["Ca", "2a", 0, 0, 0], ["Ca", "4i", 0.3335, 0, 0.6664], ["Hf", "2c", 0, 0, 0.5], ["Zr", "4i", 0.3337, 0, 0.1672], ["N", "4i", 0.1578, 0, 0.6016], ["N", "4i", 0.1744, 0, 0.0638], ["N", "4i", 0.4927, 0, 0.2718]], "relaxed_in": "r²SCAN", "starting_structure": "a calculated one from the Alexandria database"}, "ground_state": {"method": "r²SCAN", "program": "our DFT code", "energy_above_hull_meV_per_atom": 1, "magnetic_order": "none"}, "notes_on_the_results": {"notes": ["The remaining notes are on the crystal's structure and ground state.", "At its size, the gap in r²SCAN is typically 20 to 40% too narrow, by our tests, and can be under half the real one."]}, "run_times": {"this_property": ["Our DFT code, r²SCAN single point with density of states, 2 runs (12 atoms, 405 k-points, 2,601-point k-mesh for the density of states): 40 to 55 s each on 16 vCPUs (AMD EPYC).", "Of these, the runs added for the analysis of the shells (methods run: r²SCAN) used 11 vCPU-minutes.", "Of these, the runs added for the analysis of the band edges (methods run: r²SCAN) used 15 vCPU-minutes.", "A calculation may also rest on runs that weren't added for it."]}}